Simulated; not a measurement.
{"formula": "SrMg2AuZn", "space_group": "I4mm", "property": "Bader charges", "method": {"name": "r²SCAN, with Bader's analysis of the density", "program": "our DFT code", "known_error": "In our tests on over 100 crystals, our DFT code's and VASP's mean charges of an element differed by 0.01 e in the median, and by about 0.3 e at most, in perchlorates, where our DFT code's match a calculation with all the electrons."}, "notes": ["A Bader charge is not an oxidation state: in a salt it's usually smaller, and in an alloy it also counts how the atoms share the space.", "Our own script averages the atoms' charges, and gives any maximum of the density on a bond between two like atoms of a non-metal or metalloid to those atoms.", "Electrons between the atoms, as in an electride, count as an atom's unless the density has a maximum there.", "The values leave out spin–orbit coupling."], "structure": {"cell": {"a": 4.428, "c": 12.131}, "sites": [["Sr", "2a", 0, 0, 0], ["Mg", "4b", 0, 0.5, 0.2462], ["Au", "2a", 0, 0, 0.6087], ["Zn", "2a", 0, 0, 0.3935]], "relaxed_in": "r²SCAN", "starting_structure": "a calculated one from the Open Quantum Materials Database"}, "values": {"mean_charges_e": {"Sr": 1.38, "Mg": 1.32, "Au": -2.38, "Zn": -1.64}, "mean_basin_volumes_Å3": {"Sr": 20.6, "Mg": 9.3, "Au": 43.1, "Zn": 36.6}}, "ground_state": {"method": "r²SCAN", "program": "our DFT code", "energy_above_hull_meV_per_atom": 25, "magnetic_order": "none"}, "run_times": {"this_property": ["Our DFT code, r²SCAN single point with Bader charges (5 atoms, 800 k-points): 17 s on 4 vCPUs (AMD EPYC)."]}}